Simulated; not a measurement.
{"series": "Responses to fields and strains: ZrO2 with n Y on cation sites and n Nb on cation sites, in a cell of 32 formula units, stress-free", "what_changes": "the number n", "about": "These values are gathered from the members' own records, and the series may have further members that aren't given here. A pair of members is compared in the methods that have both. The methods disagree on it if two put it in opposite orders, each by more than any stated margin, and it's otherwise too close to tell if one is within that margin. Signs are counted likewise. A percentage is null where the mean size is within the margin. Agreement between methods doesn't show that they're right.", "quantities": [{"quantity": "the polar phase's mean static permittivity", "methods_and_checks": ["DFT, for one domain at 0 K, from structures that the learned potential PET-MAD proposed. Each functional has its own relaxations. Against measurements, the static permittivity of stress-free cells in r²SCAN+rVV10 had errors of −31 to +145% (8 values) in HfO2 and its alloys and −11 to +27% (6 values) in ZrO2 and its alloys."], "members": [{"member": "n = 0 (Zr32O64)", "r²SCAN+rVV10": 25.0, "r²SCAN": 25.8, "PBEsol": 26.4, "LDA": 24.5, "HSE06": 24.8}, {"member": "n = 1 (Zr30YNbO64)", "r²SCAN+rVV10": 25.5, "r²SCAN": 26.4, "PBEsol": 26.8, "LDA": 24.9, "HSE06": 25.4}, {"member": "n = 2 (Zr28Y2Nb2O64)", "r²SCAN+rVV10": 26.0, "r²SCAN": 27.0, "PBEsol": 27.4, "LDA": 25.4, "HSE06": 26.0}, {"member": "n = 4 (Zr24Y4Nb4O64)", "r²SCAN+rVV10": 27.5, "r²SCAN": 29.1, "PBEsol": 28.8, "LDA": 26.4, "HSE06": 28.8}], "agreement": {"margin": 0.3, "all methods": {"on_each_member's_sign": {"agree": 4, "disagree": 0}, "on_each_pair's_order": {"agree": 6, "disagree": 0}}, "r²SCAN against r²SCAN+rVV10": {"on_each_member's_sign": {"agree": 4, "disagree": 0}, "on_each_pair's_order": {"agree": 6, "disagree": 0}, "mean_difference": 1.08, "mean_absolute_difference_as_percent_of_the_mean_size": 4.1, "mean_absolute_difference_in_changes_between_members_as_percent_of_their_mean_size": 31.3}, "PBEsol against r²SCAN+rVV10": {"on_each_member's_sign": {"agree": 4, "disagree": 0}, "on_each_pair's_order": {"agree": 6, "disagree": 0}, "mean_difference": 1.35, "mean_absolute_difference_as_percent_of_the_mean_size": 5.2, "mean_absolute_difference_in_changes_between_members_as_percent_of_their_mean_size": 5.0}, "LDA against r²SCAN+rVV10": {"on_each_member's_sign": {"agree": 4, "disagree": 0}, "on_each_pair's_order": {"agree": 6, "disagree": 0}, "mean_difference": -0.7, "mean_absolute_difference_as_percent_of_the_mean_size": 2.7, "mean_absolute_difference_in_changes_between_members_as_percent_of_their_mean_size": 22.5}, "HSE06 against r²SCAN+rVV10": {"on_each_member's_sign": {"agree": 4, "disagree": 0}, "on_each_pair's_order": {"agree": 6, "disagree": 0}, "mean_difference": 0.25, "mean_absolute_difference_as_percent_of_the_mean_size": 1.5, "mean_absolute_difference_in_changes_between_members_as_percent_of_their_mean_size": 57.5}}}, {"quantity": "the polar phase's e33, in C/m²", "methods_and_checks": ["DFT, for one domain at 0 K, from structures that the learned potential PET-MAD proposed. Each functional has its own relaxations. Signs are for an axis along the polarisation, as counted from the fluorite structure. This quantity wasn't checked against measurements in HfO2 or ZrO2."], "members": [{"member": "n = 0 (Zr32O64)", "r²SCAN+rVV10": -1.66, "r²SCAN": -1.48, "PBEsol": -1.56, "LDA": -1.78, "HSE06": -1.41}, {"member": "n = 1 (Zr30YNbO64)", "r²SCAN+rVV10": -1.7, "r²SCAN": -1.54, "PBEsol": -1.59, "LDA": -1.8, "HSE06": -1.47}, {"member": "n = 2 (Zr28Y2Nb2O64)", "r²SCAN+rVV10": -1.75, "r²SCAN": -1.59, "PBEsol": -1.61, "LDA": -1.82, "HSE06": -1.5}, {"member": "n = 4 (Zr24Y4Nb4O64)", "r²SCAN+rVV10": -2.07, "r²SCAN": -2.08, "PBEsol": -1.84, "LDA": -2.01, "HSE06": -2.23}], "agreement": {"margin": 0.015, "all methods": {"on_each_member's_sign": {"agree": 4, "disagree": 0}, "on_each_pair's_order": {"agree": 6, "disagree": 0}}, "r²SCAN against r²SCAN+rVV10": {"on_each_member's_sign": {"agree": 4, "disagree": 0}, "on_each_pair's_order": {"agree": 6, "disagree": 0}, "mean_difference": 0.122, "mean_absolute_difference_as_percent_of_the_mean_size": 7.1, "mean_absolute_difference_in_changes_between_members_as_percent_of_their_mean_size": 44.5}, "PBEsol against r²SCAN+rVV10": {"on_each_member's_sign": {"agree": 4, "disagree": 0}, "on_each_pair's_order": {"agree": 6, "disagree": 0}, "mean_difference": 0.145, "mean_absolute_difference_as_percent_of_the_mean_size": 8.1, "mean_absolute_difference_in_changes_between_members_as_percent_of_their_mean_size": 32.8}, "LDA against r²SCAN+rVV10": {"on_each_member's_sign": {"agree": 4, "disagree": 0}, "on_each_pair's_order": {"agree": 6, "disagree": 0}, "mean_difference": -0.0575, "mean_absolute_difference_as_percent_of_the_mean_size": 4.9, "mean_absolute_difference_in_changes_between_members_as_percent_of_their_mean_size": 44.5}, "HSE06 against r²SCAN+rVV10": {"on_each_member's_sign": {"agree": 4, "disagree": 0}, "on_each_pair's_order": {"agree": 6, "disagree": 0}, "mean_difference": 0.142, "mean_absolute_difference_as_percent_of_the_mean_size": 12.4, "mean_absolute_difference_in_changes_between_members_as_percent_of_their_mean_size": 97.7}}}, {"quantity": "the polar phase's d33 with its plane clamped, in pm/V", "methods_and_checks": ["DFT, for one domain at 0 K, from structures that the learned potential PET-MAD proposed. Each functional has its own relaxations. Signs are for an axis along the polarisation, as counted from the fluorite structure. This quantity wasn't checked against measurements in HfO2 or ZrO2."], "members": [{"member": "n = 0 (Zr32O64)", "r²SCAN+rVV10": -4.43, "r²SCAN": -3.9, "PBEsol": -4.29, "LDA": -4.76, "HSE06": -3.56}, {"member": "n = 1 (Zr30YNbO64)", "r²SCAN+rVV10": -4.63, "r²SCAN": -4.13, "PBEsol": -4.44, "LDA": -4.9, "HSE06": -3.77}, {"member": "n = 2 (Zr28Y2Nb2O64)", "r²SCAN+rVV10": -4.82, "r²SCAN": -4.32, "PBEsol": -4.58, "LDA": -5.03, "HSE06": -3.91}, {"member": "n = 4 (Zr24Y4Nb4O64)", "r²SCAN+rVV10": -5.99, "r²SCAN": -6.04, "PBEsol": -5.45, "LDA": -5.75, "HSE06": -6.54}], "agreement": {"margin": 0.05, "all methods": {"on_each_member's_sign": {"agree": 4, "disagree": 0}, "on_each_pair's_order": {"agree": 6, "disagree": 0}}, "r²SCAN against r²SCAN+rVV10": {"on_each_member's_sign": {"agree": 4, "disagree": 0}, "on_each_pair's_order": {"agree": 6, "disagree": 0}, "mean_difference": 0.37, "mean_absolute_difference_as_percent_of_the_mean_size": 8.0, "mean_absolute_difference_in_changes_between_members_as_percent_of_their_mean_size": 35.7}, "PBEsol against r²SCAN+rVV10": {"on_each_member's_sign": {"agree": 4, "disagree": 0}, "on_each_pair's_order": {"agree": 6, "disagree": 0}, "mean_difference": 0.277, "mean_absolute_difference_as_percent_of_the_mean_size": 5.6, "mean_absolute_difference_in_changes_between_members_as_percent_of_their_mean_size": 25.7}, "LDA against r²SCAN+rVV10": {"on_each_member's_sign": {"agree": 4, "disagree": 0}, "on_each_pair's_order": {"agree": 6, "disagree": 0}, "mean_difference": -0.143, "mean_absolute_difference_as_percent_of_the_mean_size": 5.3, "mean_absolute_difference_in_changes_between_members_as_percent_of_their_mean_size": 36.3}, "HSE06 against r²SCAN+rVV10": {"on_each_member's_sign": {"agree": 4, "disagree": 0}, "on_each_pair's_order": {"agree": 6, "disagree": 0}, "mean_difference": 0.522, "mean_absolute_difference_as_percent_of_the_mean_size": 16.1, "mean_absolute_difference_in_changes_between_members_as_percent_of_their_mean_size": 90.1}}}, {"quantity": "the tetragonal phase's mean static permittivity", "methods_and_checks": ["DFT, for one domain at 0 K, from structures that the learned potential PET-MAD proposed. Each functional has its own relaxations. Against measurements, the static permittivity of stress-free cells in r²SCAN+rVV10 had errors of −31 to +145% (8 values) in HfO2 and its alloys and −11 to +27% (6 values) in ZrO2 and its alloys."], "members": [{"member": "n = 0 (Zr32O64)", "r²SCAN+rVV10": 48.7, "r²SCAN": 56.8, "PBEsol": 51.5, "LDA": 40.2, "HSE06": 52.3}, {"member": "n = 1 (Zr30YNbO64)", "r²SCAN+rVV10": 48.0, "r²SCAN": 55.6, "PBEsol": 51.2, "LDA": 39.6, "HSE06": 52.0}, {"member": "n = 2 (Zr28Y2Nb2O64)", "r²SCAN+rVV10": 43.8, "r²SCAN": 48.6, "PBEsol": 46.7, "LDA": 37.8, "HSE06": 46.2}, {"member": "n = 4 (Zr24Y4Nb4O64)", "r²SCAN+rVV10": 35.6, "r²SCAN": 37.4, "PBEsol": 38.3, "LDA": 36.0, "HSE06": 36.2}], "agreement": {"margin": 0.4, "all methods": {"on_each_member's_sign": {"agree": 4, "disagree": 0}, "on_each_pair's_order": {"agree": 5, "disagree": 0, "too_close_to_tell": 1}}, "r²SCAN against r²SCAN+rVV10": {"on_each_member's_sign": {"agree": 4, "disagree": 0}, "on_each_pair's_order": {"agree": 6, "disagree": 0}, "mean_difference": 5.57, "mean_absolute_difference_as_percent_of_the_mean_size": 12.7, "mean_absolute_difference_in_changes_between_members_as_percent_of_their_mean_size": 49.9}, "PBEsol against r²SCAN+rVV10": {"on_each_member's_sign": {"agree": 4, "disagree": 0}, "on_each_pair's_order": {"agree": 5, "disagree": 0, "too_close_to_tell": 1}, "mean_difference": 2.9, "mean_absolute_difference_as_percent_of_the_mean_size": 6.6, "mean_absolute_difference_in_changes_between_members_as_percent_of_their_mean_size": 3.7}, "LDA against r²SCAN+rVV10": {"on_each_member's_sign": {"agree": 4, "disagree": 0}, "on_each_pair's_order": {"agree": 6, "disagree": 0}, "mean_difference": -5.62, "mean_absolute_difference_as_percent_of_the_mean_size": 13.2, "mean_absolute_difference_in_changes_between_members_as_percent_of_their_mean_size": 66.9}, "HSE06 against r²SCAN+rVV10": {"on_each_member's_sign": {"agree": 4, "disagree": 0}, "on_each_pair's_order": {"agree": 5, "disagree": 0, "too_close_to_tell": 1}, "mean_difference": 2.65, "mean_absolute_difference_as_percent_of_the_mean_size": 6.0, "mean_absolute_difference_in_changes_between_members_as_percent_of_their_mean_size": 26.2}}}, {"quantity": "the monoclinic phase's mean static permittivity", "methods_and_checks": ["DFT, for one domain at 0 K, from structures that the learned potential PET-MAD proposed. Each functional has its own relaxations. Against measurements, the static permittivity of stress-free cells in r²SCAN+rVV10 had errors of −31 to +145% (8 values) in HfO2 and its alloys and −11 to +27% (6 values) in ZrO2 and its alloys."], "members": [{"member": "n = 0 (Zr32O64)", "r²SCAN+rVV10": 19.8, "r²SCAN": 20.1, "PBEsol": 20.6, "LDA": 19.5, "HSE06": 19.2}, {"member": "n = 1 (Zr30YNbO64)", "r²SCAN+rVV10": 20.2, "r²SCAN": 20.5, "PBEsol": 21.0, "LDA": 19.8, "HSE06": 19.6}, {"member": "n = 2 (Zr28Y2Nb2O64)", "r²SCAN+rVV10": 20.7, "r²SCAN": 21.0, "PBEsol": 21.5, "LDA": 20.2, "HSE06": 20.2}, {"member": "n = 4 (Zr24Y4Nb4O64)", "r²SCAN+rVV10": 21.3, "r²SCAN": 21.5, "PBEsol": 22.1, "LDA": 20.8, "HSE06": 20.7}], "agreement": {"margin": 0.2, "all methods": {"on_each_member's_sign": {"agree": 4, "disagree": 0}, "on_each_pair's_order": {"agree": 6, "disagree": 0}}, "r²SCAN against r²SCAN+rVV10": {"on_each_member's_sign": {"agree": 4, "disagree": 0}, "on_each_pair's_order": {"agree": 6, "disagree": 0}, "mean_difference": 0.275, "mean_absolute_difference_as_percent_of_the_mean_size": 1.3, "mean_absolute_difference_in_changes_between_members_as_percent_of_their_mean_size": 6.0}, "PBEsol against r²SCAN+rVV10": {"on_each_member's_sign": {"agree": 4, "disagree": 0}, "on_each_pair's_order": {"agree": 6, "disagree": 0}, "mean_difference": 0.8, "mean_absolute_difference_as_percent_of_the_mean_size": 3.9, "mean_absolute_difference_in_changes_between_members_as_percent_of_their_mean_size": 0.0}, "LDA against r²SCAN+rVV10": {"on_each_member's_sign": {"agree": 4, "disagree": 0}, "on_each_pair's_order": {"agree": 6, "disagree": 0}, "mean_difference": -0.425, "mean_absolute_difference_as_percent_of_the_mean_size": 2.1, "mean_absolute_difference_in_changes_between_members_as_percent_of_their_mean_size": 14.0}, "HSE06 against r²SCAN+rVV10": {"on_each_member's_sign": {"agree": 4, "disagree": 0}, "on_each_pair's_order": {"agree": 6, "disagree": 0}, "mean_difference": -0.575, "mean_absolute_difference_as_percent_of_the_mean_size": 2.8, "mean_absolute_difference_in_changes_between_members_as_percent_of_their_mean_size": 6.0}}}]}